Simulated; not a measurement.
{"material": "amorphous Zn₅₀Al₃₄Ga₁₆ oxide", "family": "amorphous oxide semiconductors", "design": {"base": "Zn", "second": "Ga", "second_percent": 16, "third": "Al", "third_percent": 34, "fourth": null, "fourth_percent": 0}, "nominal_atomic_percent": {"Al": 15.11, "Ga": 7.11, "O": 55.56, "Zn": 22.22}, "method": "One cell of this glass, which learned potentials quenched from the melt and DFT then relaxed. One cell's values scatter about the glass's. Springs kept the hot anions from pairing. So fast a quench leaves more disorder than a real glass has, and the composition may really crystallise or unmix. VASP then calculated the cells in r²SCAN+rVV10 at one k-point, without spin. A cell counts as relaxed if no force is over 0.15 eV/Å. A learned potential proposes how the ions follow a strain or a field, and directions in which it slides are pinned. That can leave one cell's modulus a fifth too high. The moduli are Voigt's averages, an upper bound. Neighbours are counted within 1.32 times the cation's usual distance to its three nearest anions, and their means are over the cations. The mean bond length averages each kind of bond's median. The formation energy is from the elements' crystals and molecules, whose runs had their own cutoff and k-meshes, with no correction. The electrons' responses are plain r²SCAN's. The spectrum is of independent electrons on a finer mesh, with the empty bands raised by HSE06's shift. Tauc's line is fitted where α is 30,000 to 200,000 per cm, and no gap is given where it ends well below the cells' lowest transitions. The index is at 633 nm, from ε∞ in a finite field, with that spectrum's dispersion.", "check_against_measurements": {"summary": "Against measurements on dense films and bulk glasses of oxides and oxynitrides, this method's mean error, and its root-mean-square error in a change, were: density 1% low and 5% (45 cases); Young's modulus 18% low and 21% (29 cases); index 1% high and 3% (34 cases); dielectric constant κ 3% low and 37% (76 cases); Tauc gap 13% low and 23% (31 cases, and 1 with no value). Over amorphous materials of all sorts, they were 1% high and 2% for 50 bond lengths, and 1% high and 13% for 53 coordination numbers. No formation energy or thermal conductivity was compared.", "properties": {"density": {"bar": "met", "least_change_taken_as_resolved": "12%"}, "Young's modulus": {"bar": "missed, with an error in a change of 21% (23% among films), against a bar of 11% and 64% for predicting no change", "least_change_taken_as_resolved": "26%"}, "refractive index": {"bar": "missed, with an error in a change of 4.1% among films, against a bar of 3.5% and 19% for predicting no change", "least_change_taken_as_resolved": "7%"}, "dielectric constant κ": {"bar": "missed, with an error in a change of 37% (45% among films), against a bar of 15% and 90% for predicting no change", "least_change_taken_as_resolved": "57%"}, "mean bond length": {"bar": "missed, with an error in a change of 2.7% among films, against a bar of 2% and 22% for predicting no change", "least_change_taken_as_resolved": "4%"}, "mean coordination number": {"bar": "missed, with an error in a change of 13% (15% among films), against a bar of 10% and 69% for predicting no change", "least_change_taken_as_resolved": "17%"}}}, "atoms_in_the_cell": {"Al": 15, "Ga": 7, "O": 55, "Zn": 22}, "density_g_per_cm3": 4.732, "youngs_modulus_gpa": 130.158, "mean_coordination": 4.364, "mean_bond_length_angstrom": 1.911, "formation_energy_ev_per_atom": -2.276, "bulk_modulus_gpa": 123.429, "shear_modulus_gpa": 49.144, "failures": [], "structure_from_the_learned_potential": {"cubic_cell_side_angstrom": 10.416, "positions_angstrom": {"Al": [[9.825, 6.822, 5.426], [1.327, 0.326, 1.277], [0.792, 1.879, 8.538], [5.735, 0.896, 5.639], [7.935, 3.394, 2.066], [3.107, 4.705, 2.974], [6.821, 0.324, 2.742], [6.224, 5.541, 4.036], [10.395, 5.313, 2.469], [0.801, 4.234, 5.158], [9.709, 6.991, 10.27], [5.174, 3.697, 0.509], [6.958, 6.263, 6.625], [4.801, 6.57, 1.417], [2.813, 9.778, 3.732]], "Ga": [[7.038, 7.879, 1.502], [1.334, 9.345, 9.393], [0.75, 9.861, 6.156], [3.02, 1.773, 5.67], [5.035, 8.348, 5.268], [9.365, 4.721, 7.762], [2.245, 7.564, 7.164]], "O": [[8.714, 6.178, 6.667], [5.013, 10.043, 9.22], [7.827, 9.215, 7.27], [7.954, 1.673, 2.496], [0.096, 6.746, 1.423], [5.469, 0.62, 1.604], [2.259, 5.265, 4.636], [6.088, 6.876, 8.06], [4.454, 1.401, 4.431], [10.189, 5.536, 4.229], [0.632, 4.863, 6.83], [3.653, 7.201, 6.032], [4.202, 4.456, 7.549], [2.721, 0.461, 2.368], [1.102, 0.725, 9.914], [7.306, 4.271, 3.414], [2.223, 1.787, 7.468], [5.059, 5.425, 0.036], [4.18, 8.687, 3.724], [1.812, 2.764, 4.716], [10.399, 9.627, 1.538], [0.697, 7.899, 6.178], [10.159, 8.468, 9.382], [6.687, 10.348, 4.437], [8.058, 0.843, 9.886], [4.049, 3.55, 1.847], [1.486, 4.42, 2.313], [4.908, 2.548, 9.65], [9.719, 3.036, 5.164], [2.243, 9.33, 7.796], [7.486, 4.339, 8.362], [7.976, 7.036, 0.164], [7.167, 1.949, 6.21], [9.424, 4.146, 1.589], [4.585, 4.953, 4.006], [9.65, 2.822, 8.224], [6.366, 7.1, 5.155], [2.322, 10.412, 5.312], [0.368, 1.711, 1.918], [1.578, 8.495, 3.441], [6.514, 4.743, 5.83], [6.935, 3.498, 0.626], [3.239, 6.383, 2.14], [9.939, 0.106, 4.857], [6.226, 6.495, 2.481], [4.645, 1.807, 6.852], [5.153, 9.719, 6.46], [2.521, 6.63, 8.707], [7.742, 9.407, 2.062], [2.398, 9.113, 0.477], [8.966, 7.961, 4.44], [5.339, 8.055, 0.694], [10.326, 0.433, 7.543], [10.004, 5.585, 9.283], [1.596, 3.308, 9.525]], "Zn": [[1.417, 5.062, 8.717], [4.369, 6.072, 8.632], [6.138, 8.903, 8.107], [0.822, 3.296, 0.901], [8.078, 2.784, 9.468], [10.0, 8.988, 3.258], [6.074, 1.014, 10.098], [4.29, 9.641, 0.655], [0.211, 1.766, 3.863], [7.835, 3.429, 5.019], [5.954, 3.374, 7.24], [3.408, 2.93, 8.529], [2.693, 7.108, 4.188], [3.856, 5.066, 5.793], [9.111, 1.623, 6.496], [8.914, 9.87, 8.663], [4.158, 1.794, 2.589], [6.973, 5.733, 9.622], [3.81, 0.179, 7.79], [9.031, 0.538, 1.201], [8.114, 9.406, 5.374], [1.772, 7.67, 1.611]]}}, "structure_relaxed_by_dft": {"cubic_cell_side_angstrom": 10.406, "positions_angstrom": {"Al": [[9.811, 6.812, 5.417], [1.324, 0.319, 1.265], [0.79, 1.873, 8.529], [5.737, 0.907, 5.643], [7.928, 3.394, 2.08], [3.103, 4.698, 2.97], [6.804, 0.331, 2.751], [6.223, 5.544, 4.039], [10.382, 5.303, 2.465], [0.801, 4.228, 5.152], [9.701, 6.976, 10.262], [5.177, 3.693, 0.507], [6.947, 6.27, 6.62], [4.799, 6.568, 1.42], [2.805, 9.763, 3.714]], "Ga": [[7.035, 7.879, 1.502], [1.339, 9.323, 9.375], [0.756, 9.848, 6.147], [3.016, 1.778, 5.656], [5.042, 8.366, 5.239], [9.359, 4.716, 7.759], [2.243, 7.549, 7.149]], "O": [[8.702, 6.166, 6.654], [4.995, 10.04, 9.217], [7.813, 9.191, 7.266], [7.939, 1.676, 2.513], [0.089, 6.739, 1.429], [5.46, 0.625, 1.604], [2.263, 5.249, 4.632], [6.08, 6.869, 8.058], [4.47, 1.429, 4.427], [10.185, 5.529, 4.224], [0.641, 4.862, 6.824], [3.655, 7.204, 6.011], [4.178, 4.461, 7.555], [2.71, 0.466, 2.361], [1.103, 0.721, 9.899], [7.314, 4.283, 3.425], [2.211, 1.781, 7.449], [5.061, 5.42, 0.041], [4.183, 8.69, 3.687], [1.799, 2.759, 4.694], [10.391, 9.608, 1.529], [0.686, 7.885, 6.166], [10.152, 8.439, 9.36], [6.664, 10.322, 4.442], [8.054, 0.847, 9.874], [4.042, 3.551, 1.837], [1.483, 4.412, 2.312], [4.934, 2.559, 9.621], [9.707, 3.039, 5.161], [2.243, 9.322, 7.769], [7.477, 4.322, 8.366], [7.971, 7.032, 0.159], [7.17, 1.934, 6.22], [9.415, 4.134, 1.587], [4.585, 4.952, 3.995], [9.65, 2.815, 8.222], [6.364, 7.099, 5.147], [2.325, 10.404, 5.289], [0.354, 1.7, 1.904], [1.576, 8.484, 3.438], [6.493, 4.744, 5.839], [6.933, 3.493, 0.639], [3.233, 6.377, 2.137], [9.918, 0.107, 4.853], [6.222, 6.492, 2.484], [4.644, 1.819, 6.85], [5.142, 9.724, 6.458], [2.513, 6.636, 8.713], [7.737, 9.419, 2.059], [2.398, 9.112, 0.478], [8.944, 7.942, 4.426], [5.334, 8.048, 0.685], [10.318, 0.426, 7.539], [10.003, 5.563, 9.289], [1.603, 3.295, 9.515]], "Zn": [[1.431, 5.048, 8.702], [4.364, 6.079, 8.637], [6.119, 8.897, 8.109], [0.829, 3.287, 0.893], [8.095, 2.792, 9.482], [9.978, 8.958, 3.239], [6.077, 1.006, 10.082], [4.284, 9.636, 0.669], [0.195, 1.759, 3.848], [7.814, 3.43, 5.042], [5.937, 3.375, 7.264], [3.406, 2.912, 8.524], [2.681, 7.09, 4.187], [3.868, 5.068, 5.791], [9.113, 1.611, 6.482], [8.908, 9.852, 8.652], [4.146, 1.798, 2.585], [6.963, 5.718, 9.625], [3.803, 0.181, 7.78], [9.021, 0.541, 1.203], [8.109, 9.395, 5.371], [1.771, 7.661, 1.605]]}}, "run_times": ["melt and quench on the learned potential PET-MAD-S 1.6 (with VASP's single points, to correct its pressure), 6 runs (99 atoms): 2,118 to 3,341 s each on 16 vCPUs (AMD EPYC, Intel Xeon).", "r²SCAN+rVV10 relaxation in VASP, 6 runs (99 atoms): 461 to 2,356 s each on 16 vCPUs (AMD EPYC, Intel Xeon).", "r²SCAN response to a field in VASP, 4 runs (99 atoms): 1,636 to 2,398 s each on 16 vCPUs (AMD EPYC).", "r²SCAN+rVV10 force constants in VASP, 4 runs (99 atoms): 1,288 to 1,341 s each on 16 vCPUs (AMD EPYC, Intel Xeon).", "r²SCAN+rVV10 elastic constants in VASP, with no result: 1,596 s on 16 vCPUs (Intel Xeon).", "HSE06 levels in VASP, 4 runs (99 atoms): 215 to 334 s each on 16 vCPUs (AMD EPYC, Intel Xeon).", "r²SCAN optical spectrum in VASP, 4 runs (99 atoms): 1,592 to 1,666 s each on 16 vCPUs (AMD EPYC).", "r²SCAN+rVV10 elastic constants in VASP, 5 runs (99 atoms): 1,778 to 2,843 s each on 16 vCPUs (AMD EPYC, Intel Xeon)."]}